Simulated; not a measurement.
{"formula": "Sr4Mn2O7", "space_group": "P2_1/c", "property": "Bader charges", "method": {"name": "r²SCAN+U (U = 1.7 eV on Mn), with Bader's analysis of the density", "program": "our DFT code", "known_error": "In our tests on over 100 crystals, our DFT code's and VASP's mean charges of an element differed by 0.01 e in the median, and by about 0.3 e at most, in perchlorates, where our DFT code's match a calculation with all the electrons."}, "notes": ["Sites are numbered by element in the order of the structure's list, and are given only where an element's atoms differ by 0.05 e or more.", "A Bader charge is not an oxidation state: in a salt it's usually smaller, and in an alloy it also counts how the atoms share the space.", "Our own script averages the atoms' charges, and gives any maximum of the density on a bond between two like atoms of a non-metal or metalloid to those atoms.", "The remaining notes are on the crystal's structure and ground state.", "In our tests on oxides, the gap in r²SCAN with a U missed measured ones by 0.5 eV on average, and was about as often too wide as too narrow.", "r²SCAN+U can choose the wrong magnetic order, or give one to a crystal that really has none."], "structure": {"cell": {"a": 6.836, "b": 5.463, "c": 10.727, "beta": 113.2}, "sites": [["Sr", "4e", 0.2937, 0.2263, 0.205], ["Sr", "4e", 0.2945, 0.7357, 0.4433], ["Mn", "4e", 0.0008, 0.2538, 0.8775], ["O", "2a", 0, 0, 0], ["O", "4e", 0.0025, 0.5247, 0.7734], ["O", "4e", 0.3105, 0.7243, 0.1899], ["O", "4e", 0.3118, 0.2354, 0.465]], "relaxed_in": "r²SCAN+U (U = 1.7 eV on Mn)", "starting_structure": "a guess, made by putting other elements into another crystal's structure, and relaxing or resizing it with learned potentials"}, "values": {"mean_charges_e": {"Sr": 1.57, "Mn": 1.68, "O": -1.38}, "charges_of_unlike_sites_e": {"O1": -1.35, "O2": -1.34, "O3": -1.41, "O4": -1.41}, "mean_basin_volumes_Å3": {"Sr": 16.5, "Mn": 9.4, "O": 14.2}}, "ground_state": {"method": "r²SCAN+U", "program": "our DFT code", "energy_above_hull_meV_per_atom": 0, "magnetic_order": "antiferromagnetic"}, "run_times": {"this_property": ["Our DFT code, r²SCAN+U single point with Bader charges (26 atoms, 120 k-points, spin-polarised): 74 s on 16 vCPUs (AMD EPYC)."]}}